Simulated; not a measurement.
{"formula": "LaScTe3", "space_group": "Pnma", "property": "refractive index and optical absorption", "method": {"name": "r²SCAN+rVV10 by independent particles, moved to HSE06's gap, without excitons, local fields, phonons or spin–orbit coupling", "program": "dft"}, "notes": ["If p, d or f levels of Te form a band edge, spin–orbit coupling mixes them, which can brighten a weak or forbidden transition, though not one that parity forbids. r²SCAN+rVV10 misplaces the f levels of La, so the transitions from or to them are unreliable.", "Coordinates of k are in the reciprocal axes of the conventional cell."], "caution": "Some of these results are doubtful; see the notes after them.", "values": {"refractive_index_at_589_nm": null, "onset_of_direct_absorption_at_1_per_μm_eV": null}, "structure": {"cell": {"a": 9.095, "b": 4.366, "c": 15.2}, "sites": [["La", "4c", 0.0909, 0.25, 0.1729], ["Sc", "4c", 0.3429, 0.25, 0.9503], ["Te", "4c", 0.1888, 0.25, 0.7866], ["Te", "4c", 0.3452, 0.25, 0.5126], ["Te", "4c", 0.4772, 0.25, 0.1184]], "relaxed_in": "r²SCAN+rVV10", "starting_structure": "a calculated one from the Alexandria database"}, "ground_state": {"method": "r²SCAN+rVV10", "program": "dft", "energy_above_hull_meV_per_atom": 28, "magnetic_order": "none"}, "notes_on_the_results": {"notes": ["The unshifted direct gap is under 0.15 eV. The dipoles grow as one over that gap, and a shift doesn't shrink them, so the absorption near the edge can be far too high. So none of the figures in these notes is given as a value.", "Optical spectrum by independent particles, in the DFT code with r²SCAN+rVV10, without excitons, local fields, phonons or spin–orbit coupling. Every transition is moved up by 0.09 eV, which makes the least direct gap 0.19 eV, as in HSE06. That is also its band gap.", "The transition across r²SCAN+rVV10's least direct gap, at a point near k = (0.13, 0, 0.25), is weak: its Kane energy 2|p|²/m is 0.24 eV, as a mean over polarisations (0.60 along a, 0.00 along b and 0.13 along c). The first one at that point whose mean Kane energy is 1 eV or more lies 1.66 eV higher.", "Averaged over polarisations, absorption reaches 1 per μm (10⁴ cm⁻¹) at 0.19 eV, which is at the band gap of 0.19 eV, and 10 per μm at 1.69 eV. At 589 nm (2.10 eV) it is 26 per μm.", "Up to 7 eV, the mean ε₂, smoothed by 0.1 eV, has a peak of 13 at 3.6 eV.", "With the ions held, the mean permittivity is 20.84 in the static limit, for a long-wave index of 4.57 and a birefringence of 0.934. At 589 nm the mean refractive index is 4.12 (4.21 along a, 3.94 along b and 4.22 along c), with a birefringence of 0.273. That photon's energy lies above the direct gap, so the index there is the real part of a complex one, and can change fast with the wavelength. The mean index doesn't rise from 656 nm to 486, where it is 4.16 and 3.79, so it has no Abbe number.", "Sunlight (AM1.5G) offers 69.0 mA/cm² above the band gap of 0.19 eV, of which a film 500 nm thick on a mirror, with no reflection at its front, absorbs 54.2. With only the radiative loss of a perfect absorber with that gap, the film's efficiency would be 0.8%.", "The remaining notes are on the crystal's structure and ground state.", "Another structure of this formula, one built by analogy with a form of LaScO₃, in space group Pnma too but with its atoms arranged differently, lies 26 meV per atom below the crystal.", "In r²SCAN+rVV10, a gap as narrow as this crystal's is often half the real one, or less.", "Spin–orbit coupling takes the ground state's density of states at the Fermi level from 0.00 to 0.03 per eV per atom."], "on_the_method": {"known_error": "Our tests don't cover a spectrum that fails its checks."}}, "run_times": {"this_property": ["HSE06 single point with band energies, 3 runs (20 atoms, 30 k-points): from 52 s (bands at 5 k-points) to 54 s (bands at 4 k-points) on 32 vCPUs (AMD EPYC), summing to 2.6 min.", "r²SCAN+rVV10 single point with independent-particle optics (20 atoms, 60 k-points, 30-point k-mesh for the optics, 314 bands, k·p interpolation between the k-points): 73 s on 16 vCPUs (AMD EPYC).", "r²SCAN+rVV10 single point with independent-particle optics (20 atoms, 60 k-points, 1 k-point for the optics, 94 empty bands): 66 s on 16 vCPUs (AMD EPYC).", "Together these used 2.0 vCPU-hours."]}}